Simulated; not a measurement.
{"formula": "WMo7", "space_group": "R-3m", "property": "Bader charges", "method": {"name": "r²SCAN, with Bader's analysis of the density", "program": "our DFT code", "known_error": "In our tests on over 100 crystals, our DFT code's and VASP's mean charges of an element differed by 0.01 e in the median, and by about 0.3 e at most, in perchlorates, where our DFT code's match a calculation with all the electrons."}, "notes": ["A Bader charge is not an oxidation state: in a salt it's usually smaller, and in an alloy it also counts how the atoms share the space.", "Our own script averages the atoms' charges, and gives any maximum of the density on a bond between two like atoms of a non-metal or metalloid to those atoms.", "Electrons between the atoms, as in an electride, count as an atom's unless the density has a maximum there.", "The values leave out spin–orbit coupling."], "values": {"mean_charges_e": {"W": -0.18, "Mo": 0.03}, "mean_basin_volumes_Å3": {"W": 16.9, "Mo": 15.5}}, "structure": {"cell": {"a": 8.918, "c": 10.924}, "sites": [["W", "6c", 0, 0, 0.1252], ["Mo", "6c", 0, 0, 0.3751], ["Mo", "18h", 0.1665, 0.8335, 0.4583], ["Mo", "18h", 0.1666, 0.8334, 0.7083]], "relaxed_in": "r²SCAN", "starting_structure": "a calculated one from the Alexandria database"}, "ground_state": {"method": "r²SCAN", "program": "our DFT code", "energy_above_hull_meV_per_atom": 1, "magnetic_order": "none"}, "run_times": {"this_property": ["Our DFT code, r²SCAN single point with Bader charges (16 atoms, 500 k-points): 25 s on 16 vCPUs (AMD EPYC)."]}}